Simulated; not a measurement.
{"material": "amorphous Mg₂Nb₂O₇ on GaAs", "family": "amorphous insulators on silicon, germanium and other cubic channels", "design": {"channel": "GaAs", "host": "Nb", "guest": "Mg", "share": 0.5, "nitrogen": 0}, "what": "one cell of amorphous Mg₂Nb₂O₇", "formula": "Mg20Nb20O70", "method": "Quenched from the melt with the learned potential PET-MAD, which also gave the vibrations, and relaxed with its cell in r²SCAN (our DFT code). The gap with vibrations is from one snapshot, so its difference from the gap at rest is noisy. A gap is at Γ. It passes over one filled level for every 20 anions, and up to as many empty ones that are spread over fewer than ten atoms. The number of empty levels that are passed over is 1 in r²SCAN, 1 in HSE06, and in dielectric-dependent PBE0 1 at rest and 3 in the snapshot. So those four gaps may not all end on the same level. With 1 empty level passed over in each, and the same filled ones, the gaps would be 3.76, 4.84, 5.84 and 5.66 eV. Our DFT code is version 0.2.0, and VASP is version 6.6.1, in our patched build r10. PET-MAD gives forces in two ways, as the gradient of its energy and by a quicker direct prediction, which needn't agree with it. This cell was quenched with the gradient, and the glasses in the method's own check against measurements with the direct forces. The optical permittivity is from r²SCAN in VASP.", "check_against_measurements": {"summary": "This method failed its check, against internal photoemission from one group on 12 channels and photoemission from seven groups on silicon. Between channels, a change in the insulator's conduction edge over the channel's valence edge was 0.68 eV off (root mean square), where 0.5 was allowed and predicting no change gives 0.70. A change of insulator was 0.69 eV off for electrons, against 0.64, and 0.87 for holes, against 0.92. Without silica, both were about twice as far off as predicting no change. Against internal photoemission, the conduction edges of insulators other than silica lay 0.5 eV too low on silicon, on average, and 0.5 eV too high on germanium. Barriers for holes were 0.7 eV too high on average, and Al₂O₃'s and HfO₂'s on silicon 0.9 to 2.3 eV too high. Nine of the alloy channels weren't compared, SiGe among them. The channel's gap, which the barrier for electrons subtracts, is unchecked, as are the density, the permittivity and the bonds.", "properties": {}}, "caveats": ["By our own rule, a cell is partly crystallised if its cations' strongest Bragg peak is over half a perfect crystal's. Glassy ones have 0.15 to 0.4 of it, and some lie between.", "The hybrid's gaps of these glasses can miss those of real films by about 2 eV either way. Silica's is 9.9 eV against a measured 8.9 (Afanas'ev and Stesmans, 2000)."], "quench_ps": 15.3, "partly_crystallised": false, "density_g_cm3": 3.947, "optical_permittivity_zz": 3.642, "gap_ev": {"r2scan": 3.756, "hse06": 4.844, "dielectric_dependent_pbe0": 5.842, "dielectric_dependent_pbe0_with_vibrations": 5.75}, "cations": {"Mg": {"anions_around": 4.75, "median_bond_angstrom": 2.038}, "Nb": {"anions_around": 5.65, "median_bond_angstrom": 1.95}}, "largest_force_left_ev_angstrom": 0.025, "structure_from_learned_potential": {"lattice_angstrom": [[11.338, 0.0, 0.0], [0.0, 11.338, 0.0], [0.0, 0.0, 11.338]], "sites_fractional": [["O", 0.5042, 0.7998, 0.3252], ["Mg", 0.7444, 0.4704, 0.5147], ["O", 0.5614, 0.2417, 0.6796], ["O", 0.8889, 0.0933, 0.3073], ["Mg", 0.2089, 0.0422, 0.1606], ["O", 0.1227, 0.6482, 0.0825], ["Mg", 0.4061, 0.0603, 0.9263], ["O", 0.8964, 0.9082, 0.519], ["O", 0.1203, 0.507, 0.6052], ["Nb", 0.3449, 0.2719, 0.3462], ["O", 0.8683, 0.7134, 0.0283], ["Nb", 0.4794, 0.3687, 0.6385], ["O", 0.5426, 0.999, 0.7177], ["Nb", 0.5825, 0.5742, 0.8252], ["O", 0.2474, 0.0209, 0.9951], ["O", 0.3638, 0.4781, 0.0184], ["O", 0.7194, 0.1932, 0.4329], ["Nb", 0.8413, 0.4391, 0.8462], ["Mg", 0.1336, 0.4213, 0.2446], ["O", 0.4852, 0.2168, 0.2753], ["O", 0.8109, 0.1079, 0.6909], ["Mg", 0.5001, 0.535, 0.115], ["Mg", 0.9349, 0.6254, 0.361], ["O", 0.8211, 0.2773, 0.1826], ["Nb", 0.8715, 0.269, 0.3558], ["O", 0.2435, 0.1465, 0.296], ["O", 0.2748, 0.115, 0.5656], ["O", 0.7241, 0.6688, 0.8015], ["Mg", 0.2746, 0.6272, 0.0054], ["Nb", 0.1523, 0.9818, 0.865], ["O", 0.1366, 0.9476, 0.449], ["O", 0.8255, 0.9733, 0.0741], ["Nb", 0.4472, 0.8316, 0.1768], ["O", 0.9917, 0.5348, 0.8807], ["O", 0.336, 0.6269, 0.5739], ["Nb", 0.9489, 0.0346, 0.168], ["O", 0.8491, 0.5088, 0.6903], ["Nb", 0.3484, 0.3619, 0.9035], ["O", 0.6944, 0.786, 0.6081], ["Nb", 0.8164, 0.6814, 0.6578], ["O", 0.0882, 0.5174, 0.3883], ["Mg", 0.1669, 0.8364, 0.3147], ["Nb", 0.3101, 0.7171, 0.7256], ["O", 0.4571, 0.463, 0.8009], ["O", 0.6404, 0.822, 0.1277], ["O", 0.3037, 0.3943, 0.253], ["O", 0.5972, 0.4879, 0.6131], ["Nb", 0.609, 0.0927, 0.3604], ["Nb", 0.1755, 0.6302, 0.4887], ["O", 0.0168, 0.3184, 0.3133], ["O", 0.0866, 0.979, 0.6885], ["O", 0.3256, 0.0651, 0.7737], ["O", 0.0248, 0.911, 0.9272], ["Mg", 0.1471, 0.1209, 0.4446], ["O", 0.3296, 0.3231, 0.7262], ["O", 0.6189, 0.1193, 0.9472], ["O", 0.8193, 0.473, 0.0156], ["O", 0.0726, 0.3044, 0.6759], ["O", 0.0471, 0.1433, 0.0995], ["O", 0.1856, 0.3579, 0.9012], ["O", 0.4849, 0.0709, 0.472], ["O", 0.6265, 0.0709, 0.1869], ["O", 0.9813, 0.1834, 0.4926], ["Mg", 0.2152, 0.1949, 0.7106], ["O", 0.6786, 0.4267, 0.8378], ["O", 0.5737, 0.6055, 0.9756], ["Mg", 0.4115, 0.749, 0.4602], ["Nb", 0.7477, 0.4253, 0.1707], ["Mg", 0.7615, 0.8166, 0.4465], ["O", 0.1568, 0.7436, 0.6257], ["O", 0.4106, 0.2308, 0.9817], ["O", 0.4809, 0.7129, 0.7658], ["O", 0.7506, 0.4129, 0.34], ["O", 0.0535, 0.4152, 0.0889], ["O", 0.8201, 0.6334, 0.4928], ["Mg", 0.5462, 0.216, 0.1047], ["Nb", 0.0493, 0.8766, 0.5675], ["Mg", 0.1278, 0.4703, 0.7741], ["Nb", 0.6569, 0.979, 0.0255], ["O", 0.3988, 0.6894, 0.1157], ["O", 0.9093, 0.2943, 0.8624], ["O", 0.2509, 0.6005, 0.8259], ["O", 0.3756, 0.8618, 0.5908], ["O", 0.4262, 0.341, 0.4842], ["O", 0.658, 0.5878, 0.1964], ["O", 0.6878, 0.963, 0.4056], ["O", 0.8909, 0.381, 0.4963], ["O", 0.2559, 0.8414, 0.8182], ["Mg", 0.0544, 0.2651, 0.9738], ["Mg", 0.6599, 0.1224, 0.7624], ["Mg", 0.8761, 0.8301, 0.8939], ["Nb", 0.0589, 0.3649, 0.5196], ["O", 0.3069, 0.9042, 0.2168], ["O", 0.931, 0.7744, 0.7213], ["O", 0.1964, 0.3026, 0.4575], ["O", 0.8302, 0.7685, 0.2929], ["O", 0.2692, 0.7044, 0.3716], ["O", 0.8918, 0.5621, 0.202], ["Mg", 0.833, 0.0719, 0.5258], ["Mg", 0.609, 0.8425, 0.7479], ["O", 0.5988, 0.3815, 0.1176], ["O", 0.0499, 0.7366, 0.4339], ["Mg", 0.9577, 0.177, 0.7335], ["Nb", 0.9903, 0.562, 0.0519], ["Nb", 0.4031, 0.021, 0.6197], ["Nb", 0.7616, 0.713, 0.1583], ["O", 0.7069, 0.8968, 0.889], ["O", 0.0954, 0.141, 0.8425], ["O", 0.0662, 0.9305, 0.2072], ["O", 0.4848, 0.9433, 0.0361]]}, "structure_after_r2scan": {"lattice_angstrom": [[11.343, 0.113, 0.034], [0.113, 11.664, -0.026], [0.034, -0.026, 11.016]], "sites_fractional": [["O", 0.5149, 0.7971, 0.33], ["Mg", 0.7552, 0.4734, 0.5244], ["O", 0.5805, 0.2479, 0.6745], ["O", 0.8936, 0.0954, 0.2903], ["Mg", 0.2202, 0.0366, 0.1651], ["O", 0.1222, 0.6382, 0.0948], ["Mg", 0.4094, 0.0626, 0.9232], ["O", 0.893, 0.8964, 0.5195], ["O", 0.1304, 0.512, 0.6052], ["Nb", 0.3429, 0.2657, 0.3475], ["O", 0.871, 0.7117, 0.0259], ["Nb", 0.4883, 0.3669, 0.6385], ["O", 0.5335, 0.005, 0.7212], ["Nb", 0.5757, 0.5751, 0.8151], ["O", 0.2502, 0.0307, 0.9945], ["O", 0.364, 0.4746, 0.0243], ["O", 0.7174, 0.1958, 0.427], ["Nb", 0.8358, 0.4434, 0.8441], ["Mg", 0.1309, 0.419, 0.241], ["O", 0.4853, 0.2136, 0.2732], ["O", 0.8111, 0.1029, 0.6905], ["Mg", 0.5038, 0.5305, 0.1178], ["Mg", 0.9365, 0.6342, 0.3594], ["O", 0.8263, 0.2813, 0.1828], ["Nb", 0.8755, 0.2604, 0.3625], ["O", 0.2432, 0.1447, 0.2964], ["O", 0.2659, 0.1124, 0.5628], ["O", 0.7221, 0.6582, 0.8046], ["Mg", 0.276, 0.622, 0.0158], ["Nb", 0.1496, 0.9928, 0.8659], ["O", 0.1345, 0.9456, 0.4464], ["O", 0.8228, 0.9643, 0.0687], ["Nb", 0.454, 0.8256, 0.1773], ["O", 0.9908, 0.5349, 0.8785], ["O", 0.3367, 0.6315, 0.5764], ["Nb", 0.9556, 0.0303, 0.1501], ["O", 0.8499, 0.5156, 0.6864], ["Nb", 0.3517, 0.3596, 0.9061], ["O", 0.6877, 0.7845, 0.6108], ["Nb", 0.8153, 0.6869, 0.6624], ["O", 0.0904, 0.5209, 0.3865], ["Mg", 0.1706, 0.8348, 0.3097], ["Nb", 0.3044, 0.7224, 0.7325], ["O", 0.451, 0.4646, 0.7983], ["O", 0.6394, 0.8174, 0.123], ["O", 0.299, 0.3844, 0.2535], ["O", 0.5961, 0.4924, 0.6143], ["Nb", 0.6084, 0.0952, 0.3615], ["Nb", 0.1805, 0.6334, 0.4862], ["O", 0.0173, 0.3239, 0.3238], ["O", 0.0849, 0.9678, 0.6917], ["O", 0.3174, 0.065, 0.7732], ["O", 0.0236, 0.9298, 0.9427], ["Mg", 0.1383, 0.1172, 0.4419], ["O", 0.3457, 0.3091, 0.7287], ["O", 0.6186, 0.1149, 0.947], ["O", 0.8173, 0.4777, 0.0169], ["O", 0.0761, 0.3152, 0.6745], ["O", 0.0398, 0.1462, 0.0866], ["O", 0.1891, 0.3565, 0.8976], ["O", 0.48, 0.0737, 0.4718], ["O", 0.6284, 0.0665, 0.188], ["O", 0.9702, 0.165, 0.4917], ["Mg", 0.2156, 0.2032, 0.7092], ["O", 0.6756, 0.4284, 0.8331], ["O", 0.5662, 0.5993, 0.9713], ["Mg", 0.4148, 0.747, 0.463], ["Nb", 0.7515, 0.4244, 0.178], ["Mg", 0.7508, 0.8184, 0.4449], ["O", 0.1551, 0.7432, 0.6263], ["O", 0.415, 0.2308, 0.9828], ["O", 0.4763, 0.7167, 0.7668], ["O", 0.759, 0.4133, 0.3503], ["O", 0.0489, 0.4137, 0.085], ["O", 0.8236, 0.6354, 0.4945], ["Mg", 0.5542, 0.2176, 0.1019], ["Nb", 0.0483, 0.8733, 0.5651], ["Mg", 0.1282, 0.4767, 0.7785], ["Nb", 0.6552, 0.9748, 0.0238], ["O", 0.4017, 0.6876, 0.1198], ["O", 0.9049, 0.3009, 0.8535], ["O", 0.2472, 0.6079, 0.8331], ["O", 0.3724, 0.8636, 0.5904], ["O", 0.4264, 0.3389, 0.4842], ["O", 0.6577, 0.5867, 0.1983], ["O", 0.6927, 0.9725, 0.4185], ["O", 0.8937, 0.3654, 0.5138], ["O", 0.2516, 0.8464, 0.8235], ["Mg", 0.0497, 0.2693, 0.965], ["Mg", 0.6592, 0.1197, 0.7608], ["Mg", 0.8797, 0.8435, 0.9032], ["Nb", 0.0634, 0.3792, 0.517], ["O", 0.3156, 0.9022, 0.2213], ["O", 0.9278, 0.7758, 0.7313], ["O", 0.1938, 0.298, 0.4616], ["O", 0.8254, 0.7676, 0.2911], ["O", 0.275, 0.703, 0.3668], ["O", 0.8895, 0.5626, 0.2052], ["Mg", 0.8272, 0.0568, 0.5235], ["Mg", 0.5964, 0.8482, 0.7467], ["O", 0.6027, 0.3802, 0.1251], ["O", 0.0551, 0.7374, 0.4273], ["Mg", 0.9511, 0.1894, 0.7135], ["Nb", 0.9891, 0.5608, 0.0521], ["Nb", 0.3939, 0.0198, 0.6171], ["Nb", 0.7591, 0.7071, 0.1557], ["O", 0.7033, 0.894, 0.8824], ["O", 0.0905, 0.1449, 0.8303], ["O", 0.0771, 0.9359, 0.2018], ["O", 0.484, 0.9406, 0.0352]]}, "run_times": ["r²SCAN and HSE06 on the channel's crystal in our DFT code (8 atoms): 46 s on 16 vCPUs (Intel Xeon).", "melt and quench of the insulator on the channel with PET-MAD, 10 runs (243 atoms): 512 to 2,111 s each on 16 vCPUs (AMD EPYC, Intel Xeon).", "r²SCAN relaxation of the stack in our DFT code, 10 runs (243 atoms): 251 to 1,042 s each on 16 vCPUs (AMD EPYC, Intel Xeon).", "melt, quench and vibrations of the glass with PET-MAD, on its energy's gradient, 6 runs (110 atoms): 4,148 to 4,518 s each on 4 vCPUs (AMD EPYC).", "r²SCAN relaxation of the glass in our DFT code, 6 runs (110 atoms): 170 to 470 s each on 16 vCPUs (AMD EPYC, Intel Xeon).", "levels of the glass in our DFT code, once with HSE06 and twice with dielectric-dependent PBE0, 6 runs (110 atoms): 297 to 519 s each on 16 vCPUs (AMD EPYC)."]}